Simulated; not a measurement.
{"formula": "H3SI", "space_group": "R3m", "property": "refractive index and optical absorption", "method": {"name": "r²SCAN with spin–orbit coupling, by independent particles, with the shift that would give HSE06's gap without the coupling, and without excitons, local fields or phonons", "program": "dft", "known_error": "In our tests it missed 15 measured gaps of compounds of Tl, Pb or Bi by 0.4 eV on average, mostly too low, and eight refractive indices were 4% too high."}, "notes": ["Each transition is smeared by 0.1 eV, which limits how well an onset is placed.", "The onsets rest on HSE06's gap, which is too narrow in such crystals, and leave out excitons, which lower a real edge and so take back much of that error, or reverse it. In our two tests, that gap lay 0.3 and 0.4 eV above the measured edge of absorption.", "The remaining notes are on the crystal's structure and ground state.", "In a crystal of molecules, the gap in r²SCAN+rVV10 was typically 35 to 45% narrower than by G₀W₀ in our tests.", "With spin–orbit coupling a gap in r²SCAN+rVV10 is usually too narrow, so it needn't be nearer the real one than the gap without."], "caution": "The crystal's structure or ground state is in some doubt; see the notes after the results.", "structure": {"cell": {"a": 5.877, "c": 8.8}, "sites": [["H", "9b", 0.117, 0.883, 0], ["S", "3a", 0, 0, 0.9172], ["I", "3a", 0, 0, 0.4513]], "relaxed_in": "r²SCAN+rVV10", "starting_structure": "a calculated one, made by putting other elements into a structure from the Materials Project or the Crystallography Open Database and relaxing it with the learned potential PET-OMat"}, "values": {"refractive_index_at_long_wavelengths": 2.09, "electronic_permittivity": 4.36, "refractive_index_at_589_nm": 2.18, "refractive_index_at_589_nm_by_polarisation": {"across c": 2.26, "along c": 1.99}, "birefringence_at_long_wavelengths": 0.236, "birefringence_at_589_nm": 0.276, "abbe_number": 17, "onset_of_direct_absorption_at_1_per_μm_eV": 4.63, "onset_above_band_gap_eV": 0.18, "onset_of_direct_absorption_at_10_per_μm_eV": 4.75, "direct_absorption_at_589_nm_per_μm": 0, "efficiency_of_an_ideal_solar_cell_0.5_μm_thick_by_direct_absorption_percent": 0.0}, "ground_state": {"method": "r²SCAN+rVV10", "program": "dft", "energy_above_hull_meV_per_atom": 0, "magnetic_order": "none"}, "notes_on_the_results": {"notes": ["Every transition is moved up by 0.67 eV, which without the coupling would make the least direct gap 4.79 eV, as in HSE06. The coupling narrows r²SCAN's least direct gap by 0.15 eV, to 3.97 eV, which the shift makes 4.63 eV. It narrows r²SCAN's band gap by 0.29 eV, and the same change turns the 4.75 eV in HSE06 into 4.45 eV.", "The polarisations' onsets lie close together: their spread, from where one reaches 1 per μm to where all do, is 0.05 eV.", "Up to 12 eV, the mean ε₂, smoothed by 0.1 eV, has a peak of 12 at 5.3 eV.", "Without the coupling, by the same functional and shift, absorption would reach 1 per μm at 4.79 eV, which is 0.04 eV above its band gap of 4.75 eV; the spread between polarisations would be 0.14 eV; the index at 589 nm would be 2.17; the Abbe number would be 17.9; a film's efficiency would be 0.0%.", "The remaining notes are on the crystal's structure and ground state.", "The crystal's relaxation moved far from the starting structure."]}, "run_times": {"this_property": ["r²SCAN single point, 2 runs (5 atoms): 5 s (108 k-points) and 7 s (500 k-points) on 4 vCPUs (Intel Xeon).", "r²SCAN single point with band energies, 3 runs (5 atoms, 108 k-points): from 5 s (bands at 22 k-points) to 12 s (bands at 101 k-points) on 4 vCPUs (Intel Xeon), summing to 23 s.", "HSE06 single point with band energies (5 atoms, 80 k-points, bands at 2 k-points): 10 s on 16 vCPUs (Intel Xeon).", "r²SCAN+SOC single point with band energies (5 atoms, 108 k-points, with a search for the band edges over many further k-points): 4 s on 16 vCPUs (Intel Xeon).", "r²SCAN+SOC single point with independent-particle optics (5 atoms, 175 k-points, 37,800-point k-mesh for the optics, 64 bands): 5.1 min on 16 vCPUs (Intel Xeon).", "r²SCAN single point with independent-particle optics (5 atoms, 175 k-points, 37,800-point k-mesh for the optics, 32 bands): 59 s on 16 vCPUs (Intel Xeon).", "r²SCAN single point with independent-particle optics (5 atoms, 200 k-points, 32 bands, k·p interpolation between the k-points): 28 s on 4 vCPUs (Intel Xeon).", "Together these used 1.7 vCPU-hours."]}}